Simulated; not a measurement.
{"formula": "CuCdAlTe3", "space_group": "Cm", "property": "point defect", "of": {"defect": "N on Te's site", "site": ["Te", "2a", 0.1513, 0, 0.8802]}, "method": {"name": "HSE06 supercell at one k-point, with the atoms held where r²SCAN+rVV10 left them after a search in PBEsol, and corrected for its size", "program": "VASP 6.6.1, with our DFT code for the band gap and the permittivities, and pydefect 0.10.1 for the correction", "known_error": "Only two deep acceptors' levels were checked, which were 0.06 and 0.13 eV deeper than measured."}, "notes": ["Only the nearest neighbours are listed, so longer bonds may be left out.", "A shallow level's depth isn't the hybrid's own, since the model takes its mass and permittivity from the study in r²SCAN.", "The remaining notes are on the crystal's structure and ground state.", "r²SCAN+rVV10 puts Cu's and Ag's filled d levels too high, so such a compound's gap is typically 0.6 to 1.1 eV too narrow, and can close."], "caution": "Some of these results are doubtful; see the notes after them.", "structure": {"cell": {"a": 14.451, "b": 4.342, "c": 6.21, "beta": 115.33}, "sites": [["Cu", "2a", 0, 0, 0], ["Cd", "2a", 0.3326, 0, 0.3168], ["Al", "2a", 0.6598, 0, 0.6341], ["Te", "2a", 0.1513, 0, 0.8802], ["Te", "2a", 0.5046, 0, 0.2199], ["Te", "2a", 0.8347, 0, 0.606]], "relaxed_in": "r²SCAN+rVV10", "starting_structure": "a calculated one, made by putting other elements into a structure from the Materials Project or the Crystallography Open Database and relaxing it with the learned potential PET-OMat"}, "values": {"host_band_gap_eV": 1.51, "stable_charges": [0, -1], "transition_levels": [{"charges": "0/-1", "above_valence_band_eV": 0.04, "below_conduction_band_eV": 1.47, "kind": "shallow acceptor"}]}, "ground_state": {"method": "r²SCAN+rVV10", "program": "our DFT code", "energy_above_hull_meV_per_atom": 16, "magnetic_order": "none"}, "repeats": [{"of": "the study of a defect in HSE06", "report": ["Our DFT code repeated one HSE06 run for each charge that counts, on the structure that was picked from VASP's runs, with its own PAW files. Counting from the valence-band top, it has (0/−1) shallow, about 0.043 eV from the valence-band top by a hydrogen-like model (shallow, about 0.043 eV from the valence-band top by a hydrogen-like model). VASP's values are in brackets. Any hydrogen-like estimate comes from our DFT code's own mass. The gap, the step from the supercell's k-point to the true valence-band top and the permittivity weren't repeated. Our DFT code's orbitals weren't examined, so VASP's runs decide which states count. A shallow level is a hydrogen-like estimate, and the search for a deeper state wasn't repeated.", "VASP finds no donor level, and the states that our DFT code repeated give none.", "The repeat doesn't remove any doubt that the notes give."], "run_times": {"this_calculation": ["Our DFT code, HSE06 single point, 2 runs (48 atoms, 1 k-point): 75 s (charged cell) and 88 s on 16 vCPUs (AMD EPYC).", "pydefect, finite-size charge corrections: 2 s on 4 vCPUs (Intel Xeon).", "Our DFT code, r²SCAN+rVV10 single point with band energies (6 atoms, 135 k-points, bands at 26 k-points): 19 s on 4 vCPUs (AMD EPYC).", "Together these used 45 vCPU-minutes."]}}], "notes_on_the_results": {"notes": ["Charges from +1 to −1 were calculated, in a supercell of 48 atoms whose images lie 10.7 Å apart. There, at one mean-value k-point, away from Γ, VASP relaxed twelve defect structures with PBEsol, and then, with r²SCAN+rVV10, the best at each charge that the defect held. A relaxation stops, often at its first step in the second functional, once it is predicted to gain under 4 meV more in the first or 8 meV in the second, and that gain is counted. One that runs out of steps may have up to 50 meV left. The size correction (after Kumagai and Oba) uses a static permittivity of 10.5 to 10.7 by axis. Of three sites it is on the one that is lowest at a charge of −1, by 0.43 and 0.56 eV in PBEsol. Its other charges were started only there, and on another site its levels may differ.", "VASP then ran HSE06 on two of the defect's structures and on the perfect cell, with the atoms held. Those are the states that were stable in r²SCAN or might become so, and the hybrid hasn't tested any other charge. The valence-band top is the perfect cell's highest level, moved by r²SCAN's step from its k-point to the true top, and the gap of 1.5 eV is HSE06's by our DFT code. These values leave out spin–orbit coupling, which narrows the ground state's gap by 0.10 eV.", "As the Fermi level rises through the gap, the defect's charge goes from 0 to −1. (0/−1) is shallow: no deeper state of its hole was found, and a hydrogen-like model with a calculated band mass of 0.36 free-electron masses binds it by roughly 0.043 eV. No positive state was found to be stable in the gap.", "Counting from the valence-band top, the study from r²SCAN+rVV10's energies, in the same gap, has (0/−1) shallow, about 0.043 eV from the valence-band top by a hydrogen-like model.", "At a charge of −1, it has 2 Al at 1.88 Å, 1 Cu at 1.99 Å and 1 Cd at 2.31 Å, where Te had 1 Cu at 2.59 Å, 2 Al at 2.69 Å and 1 Cd at 2.85 Å, and lies 0.3 Å off the site, and one Cu atom has moved 0.9 Å towards the defect's site.", "In HSE06 some of the charge is in a band at a charge of 0, so that state is left out.", "These further numbers aren't settled. A state at a charge of 0 isn't counted, since some of the charge is in a band. If it is counted, then by HSE06's own states, at 0 and −1, (0/−1) lies 0.16 eV inside the valence band. The energy of so spread a hole depends on the cell. At its one k-point, the perfect crystal's highest filled level lies 0.46 eV below the valence-band top, and the hole gains up to 0.09 eV by exchange with itself."]}, "run_times": {"this_property": ["Our DFT code, r²SCAN single point, 2 runs (6 atoms): 11 s (48 k-points) and 22 s (243 k-points) on 4 vCPUs (AMD EPYC).", "Our DFT code, r²SCAN single point with band energies, 3 runs (6 atoms): from 10 s (48 k-points, bands at 5 k-points) to 23 s (48 k-points, bands at 110 k-points) on 4 vCPUs (AMD EPYC), summing to 46 s.", "Our DFT code, HSE06 single point with band energies (6 atoms, 72 k-points, bands at 1 k-point): 59 s on 16 vCPUs (AMD EPYC).", "Our DFT code, r²SCAN DFPT Γ-point phonons, permittivity and Born charges with their ground state (6 atoms, 135 k-points, further k-points of its own for the field's response): 52 s on 16 vCPUs (AMD EPYC).", "pydefect, finite-size charge corrections, 16 runs: 2 to 3 s each on 4 vCPUs, summing to 36 s.", "Its runs, timed or not, include those on the perfect crystal, and the semilocal search for the defect's structures."]}}